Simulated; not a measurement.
{"formula": "KCaLaCl6", "space_group": "P-31c", "property": "relaxed structure and formation energy", "method": {"name": "r²SCAN+rVV10", "program": "dft"}, "notes": ["A learned potential took the relaxation's first steps, and DFT finished it. No distortion of lower symmetry was looked for, except any that an order of spins or orbitals brings, so the crystal may be unstable against one.", "The hull is built from a list of measured and predicted phases of these elements, in the same method. Most of those were relaxed by a learned potential and then loosely by DFT, which in a few left the potential's cell as it was.", "The formation energy is relative to bcc K, fcc Ca, double hcp La and Cl₂ molecules.", "Our list of phases has no other structure of this formula, so none was compared.", "The gap of a halide in r²SCAN+rVV10 is typically 25 to 35% too narrow, by our tests."], "structure": {"cell": {"a": 7.241, "c": 12.659}, "sites": [["K", "2b", 0, 0, 0], ["Ca", "2c", "1/3", "2/3", 0.25], ["La", "2d", "2/3", "1/3", 0.25], ["Cl", "12i", 0.0069, 0.3673, 0.1305]], "relaxed_in": "r²SCAN+rVV10", "before_relaxation": {"source": "a calculated one from the Alexandria database", "space_group": "P-31c", "cell": {"a": 7.323, "c": 13.378}, "sites": [["K", "2b", 0, 0, 0], ["Ca", "2c", "1/3", "2/3", 0.25], ["La", "2d", "2/3", "1/3", 0.25], ["Cl", "12i", 0.0043, 0.3676, 0.1364]]}}, "values": {"formation_energy_eV_per_atom": -2.669, "energy_above_hull_meV_per_atom": 73, "cohesive_energy_eV_per_atom": 4.36, "band_gap_eV": 5.21, "gap_is_direct": true, "least_direct_gap_eV": 5.21, "density_g_per_cm3": 2.49, "volume_Å3_per_atom": 31.94, "magnetic_order": "none", "dimensions_of_bonding": 3, "is_polar": false, "nearest_neighbours_Å": {"Ca–Cl": 2.73, "La–Cl": 2.79, "K–Cl": 3.11}, "neighbours": {"K": "6 Cl at 3.11 Å [KCl₆ octahedron, angles 86 to 94°]", "Ca": "6 Cl at 2.73 Å [CaCl₆ octahedron, angles 83 to 93°]", "La": "6 Cl at 2.79 Å [LaCl₆ octahedron, angles 80 to 93°]", "Cl": "1 Ca at 2.73 Å, 1 La at 2.79 Å and 1 K at 3.11 Å"}, "lowest_mixture_of_other_formulas": [{"formula": "KCa2Cl5", "space_group": "P2_1/c", "share_of_atoms": 0.444, "formation_energy_eV_per_atom": -2.702, "structure_is_by_analogy": true}, {"formula": "KLaCl4", "space_group": "Pnma", "share_of_atoms": 0.333, "formation_energy_eV_per_atom": -2.708, "structure_is_from": "Alexandria"}, {"formula": "LaCl3", "space_group": "P6_3/m", "share_of_atoms": 0.222, "formation_energy_eV_per_atom": -2.871, "structure_is_from": "the Materials Project"}], "energy_above_that_mixture_meV_per_atom": 73}, "notes_on_the_results": {"notes": ["Through its 6 Cl, Ca shares edges with 3 La. Through its 6 Cl, La shares edges with 3 Ca. That count leaves out K.", "No moments survive from a start with parallel spins.", "The band gap is direct, at Γ. The conduction bands are as low at L, to within 0.01 eV."], "on_the_method": {"known_error": "On compounds with a large volume per atom in our tests, it missed measured formation enthalpies by 0.06 eV per atom and volumes by 1.7% on average. Its competing phases and elements may have used any of our builds. Put on one zero, their energies agreed within 0.13 meV per atom in nine of ten, but about one magnetic run in fifty ended in another state."}}, "run_times": {"relaxation_and_ground_state": ["The learned potential PET-MAD, first guess at the structure, which DFT may not use (18 atoms): 12 s on 4 vCPUs (Intel Xeon).", "r²SCAN+rVV10 single point, 2 runs (18 atoms): 5 s (32 k-points, spin-polarised) and 6 s (75 k-points) on 16 vCPUs.", "r²SCAN+rVV10 relaxation (18 atoms, 32 k-points, 6 steps): 10 s on 16 vCPUs (AMD EPYC).", "r²SCAN+rVV10 single point with band energies, 2 runs (18 atoms, 32 k-points): 8 s (bands at 25 k-points) and 8 s (bands at 10 k-points) on 16 vCPUs (AMD EPYC).", "Together these used 11 vCPU-minutes."]}}